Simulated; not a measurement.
{"formula": "LiBeSb", "space_group": "P6_3mc", "property": "Seebeck coefficient against doping and temperature", "of": {"carriers": "electrons"}, "method": {"name": "Boltzmann equation at a constant relaxation time, on HSE06's bands with spin–orbit coupling, as our own script fitted them to its levels and r²SCAN's", "program": "The DFT code and BoltzTraP2 26.3.1", "known_error": "In our tests on 16 doped crystals with gaps under 1 eV in r²SCAN, it missed 66 measured coefficients by 20 μV/K in the median, and nine in ten by under 70."}, "notes": ["Each mass is that of one parabolic band with as many electrons and the same conductivity or Seebeck coefficient.", "The values without an axis are for grains of all orientations side by side.", "While one sign of carrier conducts, the coefficient depends on how the relaxation time changes with energy, and not on its length. The second set of values has scattering in proportion to the density of states, which in doped crystals missed measurements by more, nearly always falling short, and sometimes had the wrong sign.", "Doping only moves the Fermi level in the static crystal's bands, which is crude at 10²¹ per cm³. Phonon drag and polarons are left out, and whether the crystal can be so doped or so heated isn't calculated.", "The remaining notes are on the crystal's structure and ground state.", "A real form can lie above another if it is made at high pressure or temperature. DFT can also misrank two forms, as r²SCAN puts rutile above anatase, and hcp Co above bcc.", "With spin–orbit coupling a gap in r²SCAN is usually too narrow, so it needn't be nearer the real one than the gap without."], "caution": "The crystal's structure or ground state is in some doubt; see the notes after the results.", "structure": {"cell": {"a": 4.162, "c": 6.768}, "sites": [["Li", "2a", 0, 0, 0], ["Be", "2b", "1/3", "2/3", 0.1484], ["Sb", "2b", "1/3", "2/3", 0.7649]], "relaxed_in": "r²SCAN", "starting_structure": "a measured one from the Crystallography Open Database"}, "values": {"net_doping_per_cm3": [1e+18, 1e+19, 1e+20, 1e+21], "seebeck_coefficient_microvolt_per_K": {"300 K": [-535, -338, -156, -52], "600 K": [-632, -435, -244, -103], "900 K": [-692, -502, -308, -148]}, "seebeck_coefficient_with_scattering_by_density_of_states_microvolt_per_K": {"300 K": [-490, -294, -118, -4], "600 K": [-574, -376, -185, -33], "900 K": [-578, -426, -232, -65]}, "seebeck_coefficient_by_axis_microvolt_per_K": {"a": {"300 K": [-535, -338, -156, -53], "600 K": [-632, -435, -244, -101], "900 K": [-692, -499, -305, -142]}, "c": {"300 K": [-535, -338, -155, -46], "600 K": [-632, -434, -244, -132], "900 K": [-685, -532, -342, -210]}}, "conductivity_over_relaxation_time_1e18_per_ohm_m_s": {"300 K": [0.081, 0.81, 8.0, 75], "600 K": [0.079, 0.79, 7.8, 72], "900 K": [0.075, 0.75, 7.4, 68]}, "conductivity_over_relaxation_time_by_axis_1e18_per_ohm_m_s": {"a": {"300 K": [0.11, 1.1, 11, 100], "600 K": [0.11, 1.1, 11, 99], "900 K": [0.1, 1.0, 10, 92]}, "c": {"300 K": [0.02, 0.2, 2.0, 15], "600 K": [0.019, 0.19, 1.9, 17], "900 K": [0.019, 0.19, 1.9, 19]}}, "undoped_seebeck_coefficient_microvolt_per_K": {"600 K": -28, "900 K": -51}, "undoped_seebeck_coefficient_with_scattering_by_density_of_states_microvolt_per_K": {"600 K": 737, "900 K": 493}, "undoped_seebeck_coefficient_by_axis_microvolt_per_K": {"a": {"600 K": -380, "900 K": -268}, "c": {"600 K": 772, "900 K": 505}}, "undoped_conductivity_over_relaxation_time_1e18_per_ohm_m_s": {"600 K": 0.00014, "900 K": 0.01}, "undoped_conductivity_over_relaxation_time_by_axis_1e18_per_ohm_m_s": {"a": {"600 K": 0.00015, "900 K": 0.011}, "c": {"600 K": 0.00013, "900 K": 0.0088}}, "undoped_carriers_of_each_sign_per_cm3": {"600 K": 880000000000000.0, "900 K": 6.8e+16}, "fermi_level_above_the_conduction_band_bottom_eV": {"300 K": [-0.1, -0.03, 0.04, 0.24], "600 K": [-0.25, -0.13, 0.0, 0.22], "900 K": [-0.43, -0.25, -0.06, 0.19]}, "conductivity_mass_in_electron_masses": {"300 K": [0.35, 0.35, 0.35, 0.38], "600 K": [0.36, 0.36, 0.36, 0.39], "900 K": [0.38, 0.38, 0.38, 0.41]}, "seebeck_mass_in_electron_masses": {"300 K": [1.4, 1.4, 1.4, 1.8], "600 K": [1.5, 1.5, 1.5, 1.9], "900 K": [1.7, 1.7, 1.7, 2.0]}, "highest_power_factor_over_relaxation_time_1e10_W_per_m_K2_s": {"300 K": 20, "600 K": 76, "900 K": 150}, "doping_at_that_power_factor_per_cm3": {"300 K": 1e+21, "600 K": 1e+21, "900 K": 1e+21}, "seebeck_coefficient_at_that_power_factor_microvolt_per_K": {"300 K": -52, "600 K": -103, "900 K": -148}, "with_a_coefficient_of_at_least_100_microvolt_per_K": {"highest_power_factor_over_relaxation_time_1e10_W_per_m_K2_s": {"300 K": 20}, "doping_at_that_power_factor_per_cm3": {"300 K": 2e+20}, "seebeck_coefficient_at_that_power_factor_microvolt_per_K": {"300 K": -128}}, "gap_of_these_bands_eV": 1.12}, "ground_state": {"method": "r²SCAN", "program": "dft", "energy_above_hull_meV_per_atom": 15, "magnetic_order": "none"}, "notes_on_the_results": {"notes": ["The bands are r²SCAN's, corrected by a fit to HSE06's own levels at 58 k-points. Near the edges the fit misses a point that is left out of it by about 2 meV, on average.", "The bands have a gap of 1.12 eV, against a gap of 0.94 eV in r²SCAN with spin–orbit coupling.", "Within 0.3 eV of their bottom, the conduction bands have minima at M (3 valleys). Valleys with a barrier of under 15 meV between them count as one. Where two bands cross, the interpolation can make the crossing look like a valley.", "The sums count the calculated bands' states within 1.2 eV of the band edges, with BoltzTraP2's limit on the Fermi function's argument (fd._FD_XMAX) set to 60. For the second set, our script finds the mean squared velocity at each energy in bins of 0.005 meV, on up to eight randomly shifted k-meshes.", "BoltzTraP2 interpolated the bands from 251 k-points that symmetry leaves distinct, and misses further points near the edges by about 1 meV. As a check, the sums were repeated with those further points in the interpolation, with other random shifts. That changes the given tables of Seebeck coefficients and conductivities by 2% or less, with a coefficient's size taken as at least 86 μV/K and at most 500.", "At 900 K and light doping, the undoped crystal's own electrons and holes shrink the second set's values. Those values then hang on the gap.", "The undoped values hang on the gap, and the coefficient above all on the assumption that electrons and holes have the same relaxation time. At 600 and 900 K the two sets disagree even in its sign, so the bands alone don't settle it. At 600 and 900 K they hold only for a perfect crystal, since a real one's defects can outnumber so few carriers. At 300 K so few carriers cross the gap that they aren't given.", "The highest power factor is sought among the dopings of 10¹⁷ to 10²¹ per cm³ that give the coefficient the carriers' own sign, and leave the Fermi level within 0.5 eV of the gap. At 300, 600 and 900 K it is still rising at one of those limits. At 300 K its coefficient is under 100 μV/K in size, so the carriers' own conduction of heat would leave a poor thermoelectric.", "The remaining notes are on the crystal's structure and ground state.", "The crystal lies 15 meV per atom above another structure of this formula, one from the Materials Project in space group F-43m.", "Without spin–orbit coupling, a narrow gap in r²SCAN of a compound of Sb, Te, Hg or Tl can be too wide as well as too narrow."]}, "run_times": {"this_property": ["r²SCAN+SOC single point with band energies, 3 runs (6 atoms, 144 k-points): from 11 s (bands at 3 k-points) to 29 s (bands at 48 k-points) on 4 vCPUs (Intel Xeon), summing to 55 s.", "r²SCAN+SOC single point with band energies, 2 runs (6 atoms, 144 k-points): 11 s (bands at 112 k-points) and 21 s (bands at 144 k-points) on 16 vCPUs.", "Gaussian-process model of a hybrid's correction to the bands, 3 runs: 1 to 2 s each on 4 vCPUs (AMD EPYC), summing to 5 s.", "HSE06+SOC single point with band energies, 2 runs (6 atoms, 75 k-points, light settings): 53 s (bands at 28 k-points) and 1.9 min (bands at 20 k-points) on 16 vCPUs.", "BoltzTraP2, band interpolation and Boltzmann transport, 2 runs (6 atoms, 14 bands): 45 s (251 irreducible k-points) and 55 s (291 irreducible k-points) on 4 vCPUs (AMD EPYC).", "BoltzTraP2, band interpolation and search for valleys (6 atoms, 14 bands, 251 irreducible k-points): 19 s on 4 vCPUs (AMD EPYC).", "Together these used 65 vCPU-minutes."]}}